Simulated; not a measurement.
{"formula": "Ca3C3Se", "space_group": "P-6m2", "property": "Seebeck coefficient against doping and temperature", "of": {"carriers": "holes"}, "method": {"name": "Boltzmann equation at a constant relaxation time, on r²SCAN's bands with spin–orbit coupling", "program": "The DFT code and BoltzTraP2 26.3.1", "known_error": "In our only tests with gaps over 1 eV in r²SCAN, on three oxides and TiCoSb, whose gaps reach 2.2 eV, it fell short of all 14 measured coefficients, typically by a third. Our checks add no k-points between the lines that a note describes, so a value can occasionally be off by several times what they show, above all where many bands cross near an edge, as in a supercell."}, "notes": ["Each mass is that of one parabolic band with as many holes and the same conductivity or Seebeck coefficient.", "The values without an axis are for grains of all orientations side by side.", "While one sign of carrier conducts, the coefficient depends on how the relaxation time changes with energy, and not on its length. The second set of values has scattering in proportion to the density of states, which in doped crystals missed measurements by more, nearly always falling short, and sometimes had the wrong sign.", "The highest power factor is sought among the dopings of 10¹⁷ to 10²¹ per cm³ that give the coefficient the carriers' own sign, and leave the Fermi level within 0.5 eV of the gap.", "Doping only moves the Fermi level in the static crystal's bands, which is crude at 10²¹ per cm³. Phonon drag and polarons are left out, and whether the crystal can be so doped or so heated isn't calculated.", "The remaining notes are on the crystal's structure and ground state.", "The gap in r²SCAN is typically 20 to 30% too narrow, by our tests."], "values": {"net_doping_per_cm3": [1e+18, 1e+19, 1e+20, 1e+21], "seebeck_coefficient_microvolt_per_K": {"300 K": [486, 294, 138, 39], "600 K": [604, 408, 222, 78], "900 K": [665, 470, 277, 113]}, "seebeck_coefficient_with_scattering_by_density_of_states_microvolt_per_K": {"300 K": [398, 207, 71, -4], "600 K": [513, 317, 140, 17], "900 K": [580, 383, 194, 43]}, "seebeck_coefficient_by_axis_microvolt_per_K": {"a": {"300 K": [487, 296, 143, 50], "600 K": [614, 418, 233, 93], "900 K": [681, 485, 292, 128]}, "c": {"300 K": [483, 290, 129, 1], "600 K": [582, 384, 194, 16], "900 K": [618, 427, 232, 40]}}, "conductivity_over_relaxation_time_1e18_per_ohm_m_s": {"300 K": [0.034, 0.33, 3.1, 21], "600 K": [0.028, 0.28, 2.7, 19], "900 K": [0.023, 0.23, 2.2, 17]}, "conductivity_over_relaxation_time_by_axis_1e18_per_ohm_m_s": {"a": {"300 K": [0.034, 0.33, 3.1, 24], "600 K": [0.029, 0.29, 2.8, 23], "900 K": [0.026, 0.26, 2.5, 21]}, "c": {"300 K": [0.034, 0.33, 3.0, 13], "600 K": [0.026, 0.25, 2.3, 11], "900 K": [0.018, 0.18, 1.7, 8.6]}}, "undoped_seebeck_coefficient_microvolt_per_K": {"900 K": 47}, "undoped_seebeck_coefficient_with_scattering_by_density_of_states_microvolt_per_K": {"900 K": 574}, "undoped_seebeck_coefficient_by_axis_microvolt_per_K": {"a": {"900 K": 475}, "c": {"900 K": -443}}, "undoped_conductivity_over_relaxation_time_1e18_per_ohm_m_s": {"900 K": 0.0018}, "undoped_conductivity_over_relaxation_time_by_axis_1e18_per_ohm_m_s": {"a": {"900 K": 0.0015}, "c": {"900 K": 0.0025}}, "undoped_carriers_of_each_sign_per_cm3": {"900 K": 4.3e+16}, "fermi_level_below_the_valence_band_top_eV": {"300 K": [-0.07, -0.01, 0.07, 0.26], "600 K": [-0.22, -0.1, 0.03, 0.24], "900 K": [-0.4, -0.22, -0.03, 0.21]}, "conductivity_mass_in_electron_masses": {"300 K": [0.83, 0.85, 0.92, 1.4], "600 K": [1.0, 1.0, 1.1, 1.5], "900 K": [1.2, 1.2, 1.3, 1.7]}, "seebeck_mass_in_electron_masses": {"300 K": [0.94, 0.97, 1.2, 1.3], "600 K": [1.2, 1.2, 1.2, 1.4], "900 K": [1.3, 1.3, 1.3, 1.4]}, "highest_power_factor_over_relaxation_time_1e10_W_per_m_K2_s": {"300 K": 6.0, "600 K": 15, "900 K": 24}, "doping_at_that_power_factor_per_cm3": {"300 K": 2e+20, "600 K": 3e+20, "900 K": 5e+20}, "seebeck_coefficient_at_that_power_factor_microvolt_per_K": {"300 K": 115, "600 K": 147, "900 K": 162}, "gap_of_these_bands_eV": 1.42}, "structure": {"cell": {"a": 4.076, "c": 9.236}, "sites": [["Ca", "1a", 0, 0, 0], ["Ca", "2h", "1/3", "2/3", 0.3053], ["C", "1e", "2/3", "1/3", 0], ["C", "2i", "2/3", "1/3", 0.1439], ["Se", "1b", 0, 0, 0.5]], "relaxed_in": "r²SCAN", "starting_structure": "a calculated one from the Open Quantum Materials Database"}, "ground_state": {"method": "r²SCAN", "program": "dft", "energy_above_hull_meV_per_atom": 95, "magnetic_order": "none"}, "notes_on_the_results": {"notes": ["The bands have a gap of 1.42 eV, against a gap of 1.45 eV without spin–orbit coupling.", "Within 0.3 eV of their top, the valence bands have maxima at A (one valley) and at A (one valley, 0.05 eV lower). Valleys with a barrier of under 15 meV between them count as one. Where two bands cross, the interpolation can make the crossing look like a valley.", "The sums count the calculated bands' states within 1.2 eV of the band edges, with BoltzTraP2's limit on the Fermi function's argument (fd._FD_XMAX) set to 60. For the second set, our script finds the mean squared velocity at each energy in bins of 0.005 meV, on up to eight randomly shifted k-meshes.", "BoltzTraP2 interpolated the bands from 297 k-points that symmetry leaves distinct, and misses further points near the edges by about 1 meV. The crystal's lattice planes lie up to 9.2 Å apart, so each k-point near a band edge was put on a line of 16 across the zone, at right angles to those planes. As a check, the sums were repeated with lines of half as many, and with a Fourier series that is smoother from one line to the next, each time with other random shifts. That changes the given tables of Seebeck coefficients and conductivities by 1% or less, with a coefficient's size taken as at least 86 μV/K and at most 500.", "The undoped values hang on the gap, and the coefficient above all on the assumption that electrons and holes have the same relaxation time. At 900 K they hold only for a perfect crystal, since a real one's defects can outnumber so few carriers. At 300 and 600 K so few carriers cross the gap that they aren't given."]}, "run_times": {"this_property": ["r²SCAN+SOC single point with band energies, 2 runs (7 atoms, 108 k-points): 7 s (bands at 36 k-points) and 15 s (bands at 109 k-points) on 16 vCPUs (AMD EPYC).", "r²SCAN+SOC single point with band energies (7 atoms, 108 k-points, bands at 198 k-points): 3.8 min on 4 vCPUs (Intel Xeon).", "BoltzTraP2, band interpolation and Boltzmann transport, 3 runs (7 atoms, 12 bands): from 29 s to 35 s (both of those: 297 irreducible k-points) on 4 vCPUs (AMD EPYC), summing to 94 s.", "BoltzTraP2, band interpolation and search for valleys (7 atoms, 12 bands, 105 irreducible k-points): 3 s on 4 vCPUs (Intel Xeon).", "Together these used 27 vCPU-minutes."]}}